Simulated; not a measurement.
{"formula": "BiReO4", "space_group": "Cmcm", "property": "relaxed structure and formation energy", "method": {"name": "r²SCAN", "program": "dft", "known_error": "On oxides and halides in our tests, it missed measured formation enthalpies by 0.07 eV per atom and volumes by 1% on average. Its competing phases and elements may have used one too. Put on one zero, their energies agreed within 0.13 meV per atom in nine of ten, but about one magnetic run in fifty ended in another state."}, "notes": ["A learned potential took the relaxation's first steps, and DFT finished it. No distortion of lower symmetry was looked for, except any that an order of spins or orbitals brings, so the crystal may be unstable against one.", "The values with spin–orbit coupling rest on a further run, with no atom moved. All the others leave it out. In our tests on four compounds of Pb, formation energies lay 0.12 eV per atom below measured enthalpies on average without the coupling, and 0.03 below with it.", "The hull is built from a list of measured and predicted phases of these elements, in the same method. Most of those were relaxed by a learned potential and then loosely by DFT, which in a few left the potential's cell as it was.", "In our tests the cohesive energies of 22 transition metals missed by 0.4 eV per atom on average, and a compound carries its elements' errors in proportion.", "Without spin–orbit coupling, which lowers free atoms of Tl, Pb, Bi and Po, the cohesive energy is too high.", "The states at the Fermi level are averaged over about 0.1 eV.", "A label such as O1 counts that element's sites, in the structure's order.", "The formation energy is relative to rhombohedral Bi, hcp Re and O₂ molecules.", "Our list of phases has no other structure of this formula, so none was compared."], "values": {"formation_energy_eV_per_atom": -1.578, "energy_above_hull_meV_per_atom": 3, "cohesive_energy_eV_per_atom": 5.11, "band_gap_eV": 0.0, "states_at_fermi_level_per_eV_per_atom": 0.17, "unenhanced_sommerfeld_coefficient_mJ_per_K2_per_mol_of_atoms": 0.39, "density_g_per_cm3": 9.57, "volume_Å3_per_atom": 13.28, "magnetic_order": "none", "formation_energy_with_spin_orbit_eV_per_atom": -1.496, "band_gap_with_spin_orbit_eV": 0.0, "states_at_fermi_level_with_spin_orbit_per_eV_per_atom": 0.2, "dimensions_of_bonding": 3, "is_polar": false, "nearest_neighbours_Å": {"Re–O": 1.86, "Bi–O": 2.26}, "neighbours": {"Bi": "6 O (2 at 2.26 and 4 at 2.42 Å)", "Re": "6 O (2 at 1.86, 2 at 1.92 and 2 at 2.03 Å) [ReO₆ octahedron, angles 79 to 96°]", "O1": "2 Re at 1.86 Å (180° apart)", "O2": "2 Re at 1.92 Å (174° apart)", "O3": "1 Re at 2.03 Å and 3 Bi (1 at 2.26 and 2 at 2.42 Å)"}, "shortest_distances_of_other_pairs_Å": {"Bi–Re": 3.42, "Re–Re": 3.72, "Bi–Bi": 3.83}, "lowest_mixture_of_other_formulas": [{"formula": "BiRe2O6", "space_group": "C2/c", "share_of_atoms": 0.6, "formation_energy_eV_per_atom": -1.612, "structure_is_from": "the Materials Project"}, {"formula": "Bi3ReO8", "space_group": "I2_13", "share_of_atoms": 0.4, "formation_energy_eV_per_atom": -1.535, "structure_is_from": "the Materials Project"}], "energy_above_that_mixture_meV_per_atom": 3}, "measured": ["Measured at an unlisted temperature: a = 3.839 Å, b = 14.914 Å and c = 5.534 Å (Smith and Cheetham, Journal of Solid State Chemistry 30, 345, 1979; COD 1522924). The relaxed volume is 0.6% larger. In the measured cell, the relaxed fractional coordinates put every atom within 0.03 Å of its measured place.", "Measured: volume 13.20 Å³/atom (diffraction)."], "structure": {"cell": {"a": 3.834, "b": 15.003, "c": 5.543}, "sites": [["Bi", "4c", 0, 0.3107, 0.25], ["Re", "4c", 0, 0.0828, 0.25], ["O", "4a", 0, 0, 0], ["O", "4c", 0, 0.5893, 0.25], ["O", "8f", 0, 0.1869, 0.0177]], "relaxed_in": "r²SCAN", "before_relaxation": {"source": "a measured one from the Crystallography Open Database", "space_group": "Cmcm", "cell": {"a": 3.839, "b": 14.914, "c": 5.534}, "sites": [["Bi", "4c", 0, 0.312, 0.25], ["Re", "4c", 0, 0.0839, 0.25], ["O", "4a", 0, 0, 0], ["O", "4c", 0, 0.591, 0.25], ["O", "8f", 0, 0.188, 0.015]]}}, "notes_on_the_results": {"notes": ["The relaxed crystal is itself among the listed phases, one from the Materials Project, and the Materials Project or the COD lists a sample in its space group.", "No lower state came from starting with parallel or opposed spins. The first, coarse run had moments, which died in the relaxation."]}, "run_times": {"relaxation_and_ground_state": ["r²SCAN single point, 7 runs (12 atoms): from 9 s (144 k-points, light settings) to 30 s (144 k-points, spin-polarised, light settings) on 4 vCPUs (AMD EPYC), summing to 1.9 min.", "r²SCAN single point, 4 runs (24 atoms, 72 k-points, spin-polarised, light settings): 7 to 13 s each on 16 vCPUs (AMD EPYC), summing to 44 s.", "r²SCAN relaxation, 3 runs (12 atoms): from 12 s (288 k-points, spin-polarised, 6 steps) to 16 s (560 k-points, 4 steps) on 16 vCPUs (AMD EPYC), summing to 44 s.", "r²SCAN single point with band energies (12 atoms, 320 k-points, bands at 235 k-points): 11 s on 16 vCPUs (AMD EPYC).", "r²SCAN single point with density of states (12 atoms, 144 k-points, 1,152-point k-mesh for the density of states): 11 s on 16 vCPUs (AMD EPYC).", "r²SCAN+SOC single point with density of states (12 atoms, 144 k-points, 1,152-point k-mesh for the density of states): 29 s on 16 vCPUs (AMD EPYC).", "Together these used 45 vCPU-minutes."]}}